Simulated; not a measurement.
{"film": "amorphous In–Ga–Zn oxide (In:Ga:Zn = 1:2:1)", "defect": "one added H", "method": "Plane-wave PAW DFT in VASP 6.6.1, with the potentials In_d, Ga_d_GW, Zn, O and H, at 450 eV, in a periodic amorphous cell of about 72 metal atoms, made self-consistent at the one k-point (¼, ¼, ¼). Each run begins with a rough one in PBEsol, which in a charged cell gives a BRMIX warning, as it starts from neutral atoms. Every run is a single point at a structure that r²SCAN relaxed in our DFT code, in a cell that a learned potential had quenched. A defect's structure is a minimum from a search about one site. It needn't be the lowest there, nor its charge the stable one. The cell has one defect for about 100 O, and a uniform background cancels any charge. Its O are matched to the perfect film's by the least movement, which also names any vacant site, and a distance from the defect is from the nearest of that site and its H. r²SCAN and LAK are meta-GGAs, and HSE06 is a screened hybrid. A quadrupole coupling, as NMR sees it, is C_Q = eQV_zz/h, where V_zz is the largest principal value in size of the electric field gradient at the nucleus, with the atoms at rest and no spin. η is that tensor's asymmetry, from 0 to 1, and near 1 the sign of C_Q means little. Q is 2.85783 for ²H, −25.58 for ¹⁷O, 772 for ¹¹⁵In, 107 for ⁷¹Ga and 122 for ⁶⁷Zn, in mb (Pyykkö, Mol. Phys. 116, 1328, 2018), the last good to 8%. The cores are frozen, so their polarisation is left out. The atoms described are any H, any hydroxyl's O, the nearest metal to any H on metal and, where electrons are trapped, the nearby metal or pair of metals whose spheres gain most s electrons in r²SCAN. Beside an H, those must also match the metals that hold the electrons in our DFT code. If that leaves no O or no metal, the most changed one is added, which is that within 4 Å whose 1s level the defect moves most, up or down. In, Ga and Zn count as bonded to O within 2.65, 2.35 and 2.5 Å, and to H within 2.45, 2.2 and 2.25, and H to O within 1.3.", "film's_making": "The film is modelled by 8 cubic, periodic and stoichiometric cells of 171 atoms, with no surface and no hydrogen of their own. A learned potential cooled each from a melt, at 10 K/ps from 1,900 to 700 K, at no pressure. r²SCAN relaxed the cells to zero pressure, though a cube keeps a shear stress of about 1 GPa, and aged them: it put a vacancy (neutral, and +2) or a proton at each O, or a hydride beside each metal atom, relaxed, undid that and relaxed again, and kept any form that was over 0.04 eV lower with no O–O or metal–metal bond. A wider search can still find lower ones. A sputtered or ALD film isn't made so, and its structure may differ.", "known_errors": "Against PySCF's r²SCAN with all electrons in 11 small molecules, the gradients at In, Ga and Zn were on average 10 to 12% too small with the usual potentials, and 2 to 4% with semicore ones, which free the next s and p shells. With either they were about 4% too small at O, and 3% too large at H. In four cells of amorphous InGaZnO₄, semicore potentials raised In's by 10%, Ga's by 9% and Zn's by 4%. No value here is corrected for that. In five defects' cells with the usual potentials, a cutoff of 600 eV or four k-points moved an element's in r²SCAN by under 1% on average. No larger cell was tried, and no second code has repeated a film.", "lab_check": "Against seven measured couplings of Zn, Ga and O in crystalline oxides and hydroxides, r²SCAN's median miss was 20%, which misses our bar of 15%, LAK's 20% and HSE06's 18%. r²SCAN's were 20 to 26% too small at three Ga, 43% at the one Zn, and up to 17% too large at three O. With semicore potentials, which we tried afterwards, its median miss was 18%. We found none at In or H, or in a film.", "series": "Quadrupole couplings: added H atoms in amorphous In–Ga–Zn oxide (In:Ga:Zn = 1:2:1)", "cell": {"name": "cell 1, site 136", "atoms_with_no_defect": "In18 Ga36 Zn18 O99", "side_Å": 12.86, "film's_density_g/cm³": 5.66}, "charge": "−1", "hydrogen_is": "H on metal", "atoms_within_4_Å_of_the_defect_or_described_below,_by_their_numbers_in_this_cell,_xyz_in_Å": "H 171: 0.00 0.00 0.00; Ga 48: 1.08 -0.54 1.15; Zn 59: -1.15 1.15 0.64; O 133: 0.57 1.26 1.96; O 136: 0.35 -2.28 0.70; O 147: -2.38 -0.35 0.08; Ga 45: -1.41 -2.04 -0.03; O 155: 0.88 0.75 -2.24; O 139: 2.58 -0.38 0.08; Zn 66: -0.82 -0.20 -2.56; O 148: -1.00 2.47 -0.75; O 149: -1.00 -1.93 -1.83; Ga 19: 2.35 -0.37 -1.87; Ga 35: 0.80 2.53 -1.72; Ga 51: 2.00 2.36 1.38; O 152: 1.38 -1.14 2.95; O 116: 1.98 -2.17 -1.86; O 130: -2.06 -2.17 1.90; Ga 43: 1.51 -3.25 -0.41; O 160: 1.87 3.07 -0.31; Zn 61: -0.32 -2.32 2.90; Ga 30: -3.38 -0.75 1.68; O 114: -2.66 2.44 1.53; O 169: -2.57 1.00 -2.80", "about_this_form": ["This form came from a search for H on metal, which usually isn't the lowest at this charge: in r²SCAN a hydroxyl beside a metal–metal bond is often lower.", "The film doesn't go back once this defect is undone, so its changes include a lasting rearrangement."], "nuclei": [{"nucleus": "²H of atom 171", "is": "an H on metal", "neighbours_(and_how_many_O_each_metal_has)": "Ga at 1.67 Å (4 O), Zn at 1.74 Å (4 O); nearest O at 2.39 and 2.41 Å", "C_Q_MHz": {"r²SCAN": 0.051, "LAK": 0.053, "HSE06": 0.053}, "η": {"r²SCAN": 0.57, "LAK": 0.57, "HSE06": 0.58}}, {"nucleus": "¹⁷O of atom 136", "is": "the most changed O within 4 Å", "neighbours_(and_how_many_O_each_metal_has)": "Ga at 1.88 Å (4 O), Ga at 1.92 Å (5 O), Ga at 1.93 Å (4 O), Zn at 2.30 Å (5 O)", "from_the_defect_Å": 2.41, "in_the_perfect_film": "Ga at 1.88 Å (5 O), Ga at 1.93 Å (5 O), Ga at 1.98 Å (5 O)", "moved_from_there_Å": 0.27, "in_the_perfect_film_in_r²SCAN": {"C_Q_MHz": 5.0, "η": 0.79}, "C_Q_MHz": {"r²SCAN": 4.14, "LAK": 3.98, "HSE06": 4.26}, "η": {"r²SCAN": 0.31, "LAK": 0.32, "HSE06": 0.32}}, {"nucleus": "⁷¹Ga of atom 48", "is": "the nearest metal to an H on metal", "neighbours": "O at 1.85, 1.92, 1.93 and 2.03 Å; H at 1.67 Å; nearest metal Zn at 2.84 Å", "from_the_defect_Å": 1.67, "in_the_perfect_film": "O at 1.89, 1.91, 1.93, 1.98 and 2.02 Å; nearest metal Ga at 2.75 Å", "moved_from_there_Å": 1.66, "in_the_perfect_film_in_r²SCAN": {"C_Q_MHz": 14.8, "η": 0.34}, "C_Q_MHz": {"r²SCAN": -9.1, "LAK": -9.6, "HSE06": -9.4}, "η": {"r²SCAN": 0.13, "LAK": 0.13, "HSE06": 0.13}}], "other_atoms_within_4_Å": {"columns": "the atom (and its neighbours), its distance from the defect in Å, C_Q in MHz in the perfect film in r²SCAN, the same here in r²SCAN, LAK and HSE06, and η here in r²SCAN", "rows": ["Zn 59 (4 O and 1 H, was 4 O) 1.74 34.3 11.1 11.4 11.3 0.94", "O 133 (InGa2Zn, was InGaZn) 2.39 5.83 -2.56 -2.50 -2.62 0.31", "O 147 (InGa2Zn, was Ga2Zn) 2.41 3.01 1.82 1.82 1.82 0.40", "Ga 45 (5 O) 2.49 -11.2 -15.2 -15.2 -15.7 0.40", "O 155 (Ga2Zn) 2.52 4.70 4.67 4.43 4.82 0.59", "O 139 (Ga3) 2.60 4.42 5.43 5.11 5.62 0.21", "Zn 66 (4 O) 2.70 24.9 22.0 22.3 22.3 0.92", "O 148 (InGaZn2) 2.77 -2.48 -2.45 -2.31 -2.60 0.76", "O 149 (InGaZn) 2.85 5.76 5.93 5.60 6.13 0.02", "Ga 19 (4 O) 3.02 11.1 -22.3 -22.5 -23.0 0.85", "Ga 35 (5 O) 3.16 15.0 16.6 16.9 17.2 0.42", "Ga 51 (4 O) 3.39 12.8 -12.0 -11.9 -12.4 0.44", "O 152 (InGaZn2) 3.45 -2.70 -4.06 -3.96 -4.10 0.23", "O 116 (Ga3) 3.48 5.31 5.22 4.91 5.42 0.46", "O 130 (Ga3Zn) 3.54 2.91 2.71 2.59 2.75 0.32", "Ga 43 (4 O, was 5 O) 3.61 -19.0 -15.3 -15.2 -15.9 0.28", "O 160 (Ga2Zn2) 3.61 3.95 3.78 3.57 3.93 0.94", "Zn 61 (5 O, was 4 O) 3.73 33.7 24.1 24.6 24.3 0.60", "Ga 30 (5 O) 3.85 -15.4 -10.4 -10.6 -10.9 0.56", "O 114 (In2GaZn) 3.92 -1.71 -1.51 -1.47 -1.55 0.64", "O 169 (InGaZn2) 3.93 3.63 3.03 2.90 3.15 0.74"]}, "run_times": ["r²SCAN ground state, with core levels and field gradients, in VASP, 2 runs (171 to 172 atoms): 694 to 835 s each on 16 vCPUs (AMD EPYC, Intel Xeon).", "LAK ground state, with core levels and field gradients, in VASP (172 atoms): 1,147 s on 16 vCPUs (AMD EPYC).", "HSE06 ground state, with core levels and field gradients, in VASP (172 atoms): 3,079 s on 16 vCPUs (Intel Xeon)."]}